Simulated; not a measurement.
{"formula": "KTl2AlF6", "space_group": "Fm-3m", "property": "effective masses", "method": {"name": "r²SCAN without spin–orbit coupling or phonons, as the bare bands' conductivity masses, averaged over each edge's carriers at 300 K", "program": "The DFT code and BoltzTraP2 26.3.1", "known_error": "Without spin–orbit coupling, masses in compounds of Tl, Pb, Bi, Po or At can be far off, and in our tests on two lead chalcogenides were about four times the measured ones or more."}, "notes": ["The distance to the next band is the least at one k-point, among the states within 0.1 eV of the edge.", "Spin–orbit coupling on its heavy atoms can change the masses markedly.", "The remaining notes are on the crystal's structure and ground state.", "Without spin–orbit coupling, the gap in r²SCAN of a halide of Tl or Pb is typically about 10% too narrow.", "With spin–orbit coupling a gap in r²SCAN is usually too narrow, so it needn't be nearer the real one than the gap without."], "structure": {"cell": {"a": 8.656}, "sites": [["K", "4a", 0, 0, 0], ["Tl", "8c", 0.25, 0.25, 0.25], ["Al", "4b", 0.5, 0.5, 0.5], ["F", "24e", 0.2905, 0, 0]], "relaxed_in": "r²SCAN", "starting_structure": "a calculated one from the Open Quantum Materials Database"}, "values": {"electron_mass_mₑ": 0.52, "electron_density_of_states_mass_mₑ": 1.2, "effective_density_of_conduction_states_at_300_K_per_cm3": 3.3e+19, "conduction_bottom_at": "X", "distance_to_the_next_conduction_band_eV": 0.97, "hole_mass_mₑ": 1.4, "hole_density_of_states_mass_mₑ": 3.8, "effective_density_of_valence_states_at_300_K_per_cm3": 1.9e+20, "valence_top_at": "X", "distance_to_the_next_valence_band_eV": 0.12}, "ground_state": {"method": "r²SCAN", "program": "dft", "energy_above_hull_meV_per_atom": 0, "magnetic_order": "none"}, "run_times": {"this_property": ["r²SCAN single point with band energies, 3 runs (10 atoms, 4×4×4 k-mesh): from 5 s (bands at 20 k-points) to 6 s (bands at 73 k-points) on 4 vCPUs (AMD EPYC), summing to 17 s.", "r²SCAN single point with band energies, 3 runs (10 atoms, 4×4×4 k-mesh): from 5 s (bands at 213 k-points) to 10 s (bands at 320 k-points) on 16 vCPUs, summing to 21 s.", "BoltzTraP2, band interpolation and Boltzmann transport (10 atoms, 3 bands, 371 irreducible k-points): 10 s on 4 vCPUs (Intel Xeon).", "Together these used 7.4 vCPU-minutes."]}}